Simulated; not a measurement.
{"formula": "NaFePO4", "space_group": "Pnma", "property": "electric field gradients and quadrupole couplings", "method": {"name": "r²SCAN+U (U = 2.5 eV on Fe)", "program": "dft", "known_error": "In our tests on 74 crystals, none a known magnet or with a U, 83 quadrupole couplings lay typically 10% from the measured ones, but small ones can be far off, and in four salts with nearly degenerate d orbitals Fe's Mössbauer splittings were mostly 1.6 to 3 times too large."}, "notes": ["The gradients are for atoms at rest. Vzz is the tensor's principal value of largest size. A coupling is the size of eQVzz/h, for the isotope's tabulated quadrupole moment Q (Stone, IAEA, INDC(NDS)-0833, 2021). A site's number counts its element's sites in the structure's order.", "The gradients are those of the magnetic state, whose order, uneven filling of the orbitals or slight distortion can give a site a gradient or an asymmetry that the structure's symmetry forbids. Where it makes a site's atoms differ, the largest is given. An NQR line leaves out the hyperfine field of that order, which would split it.", "The remaining notes are on the crystal's structure and ground state.", "In our tests on oxides, the gap in r²SCAN with a U missed measured ones by 0.5 eV on average, and was about as often too wide as too narrow.", "r²SCAN+U can choose the wrong magnetic order, or give one to a crystal that really has none."], "caution": "The crystal's structure or ground state is in some doubt; see the notes after the results.", "structure": {"cell": {"a": 10.137, "b": 6.267, "c": 5.112}, "sites": [["Na", "4a", 0, 0, 0], ["Fe", "4c", 0.1584, 0.25, 0.4927], ["P", "4c", 0.3151, 0.25, 0.9861], ["O", "4c", 0.1675, 0.25, 0.8993], ["O", "4c", 0.3305, 0.25, 0.2861], ["O", "8d", 0.1171, 0.5499, 0.3741]], "relaxed_in": "r²SCAN+U (U = 2.5 eV on Fe)", "starting_structure": "a calculated one from the Materials Project"}, "values": {"sites": {"Na": {"Vzz_1e21_V_per_m2": 1.58, "asymmetry": 0.78, "Vzz_axis": "at 88° to its shortest bond (to O)", "isotope": "23Na", "quadrupole_coupling_size_MHz": 3.97, "highest_NQR_line_MHz": 2.18}, "Fe": {"Vzz_1e21_V_per_m2": -11.3, "asymmetry": 0.73}, "P": {"Vzz_1e21_V_per_m2": 1.06, "asymmetry": 0.0}, "O1": {"Vzz_1e21_V_per_m2": 8.73, "asymmetry": 0.65, "isotope": "17O", "quadrupole_coupling_size_MHz": 5.41, "highest_NQR_line_MHz": 1.52}, "O2": {"Vzz_1e21_V_per_m2": 8.53, "asymmetry": 0.59, "isotope": "17O", "quadrupole_coupling_size_MHz": 5.28, "highest_NQR_line_MHz": 1.49}, "O3": {"Vzz_1e21_V_per_m2": 8.97, "asymmetry": 0.5, "isotope": "17O", "quadrupole_coupling_size_MHz": 5.55, "highest_NQR_line_MHz": 1.59}}}, "ground_state": {"method": "r²SCAN+U", "program": "dft", "energy_above_hull_meV_per_atom": 45, "magnetic_order": "antiferromagnetic"}, "notes_on_the_results": {"notes": ["The remaining notes are on the crystal's structure and ground state.", "The crystal lies 45 meV per atom above another structure of this formula, a measured one (COD 4001804) in space group Pnma too but with its atoms arranged differently.", "The electrons with a U may settle in several states, and this is the lowest that a search found in this cell."]}, "run_times": {"this_property": ["r²SCAN+U single point with electric field gradients (56 atoms, 60 k-points, spin-polarised): 69 s on 16 vCPUs (AMD EPYC)."]}}